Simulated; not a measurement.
{"formula": "C7H7ClCuNO", "space_group": "P2_1/c", "property": "electric field gradients and quadrupole couplings", "method": {"name": "r²SCAN+rVV10", "program": "dft", "known_error": "In our tests on 74 crystals, 83 quadrupole couplings of various elements lay typically 10% from the measured ones, and within 25% four times in five, though small ones can be far off."}, "notes": ["The gradients are for atoms at rest. Vzz is the tensor's principal value of largest size. A coupling is the size of eQVzz/h, for the isotope's tabulated quadrupole moment Q (Stone, IAEA, INDC(NDS)-0833, 2021). A site's number counts its element's sites in the structure's order.", "Our tests had no ²H, and no ¹⁴N in a molecule. Where water or a CH₃, NH₃ or NH₄ group turns, a measured coupling is an average, and can be far smaller.", "The remaining notes are on the crystal's structure and ground state.", "r²SCAN binds monovalent Cu in halides too weakly against divalent Cu and the metal, by 0.3 to 0.5 eV for each Cu atom in our tests against measurement. So it makes the real CuCl, CuBr and CuI unstable, and halides with less Cu too stable.", "r²SCAN+rVV10 puts Cu's and Ag's filled d levels too high, so such a compound's gap is typically 0.6 to 1.1 eV too narrow, and can close."], "caution": "Some of these results are doubtful; see the notes after them.", "structure": {"cell": {"a": 3.687, "b": 15.822, "c": 12.886, "beta": 97.55}, "sites": [["N", "4e", 0.2016, 0.1579, 0.0963], ["H", "4e", 0.0563, 0.7305, 0.5249], ["H", "4e", 0.1381, 0.1477, 0.7752], ["H", "4e", 0.2097, 0.0237, 0.6302], ["H", "4e", 0.1555, 0.5412, 0.7985], ["H", "4e", 0.2344, 0.0122, 0.4218], ["H", "4e", 0.4137, 0.2166, 0.3477], ["H", "4e", 0.4488, 0.0955, 0.2276], ["Cu", "4e", 0.2462, 0.0615, 0.0031], ["C", "4e", 0.0179, 0.1983, 0.6186], ["C", "4e", 0.0465, 0.2298, 0.0579], ["C", "4e", 0.0824, 0.5382, 0.8781], ["C", "4e", 0.1535, 0.6211, 0.933], ["C", "4e", 0.1543, 0.2018, 0.7247], ["C", "4e", 0.3076, 0.2232, 0.2656], ["C", "4e", 0.3279, 0.155, 0.1993], ["O", "4e", 0.3435, 0.6266, 0.0179], ["Cl", "4e", 0.3251, 0.5608, 0.6118]], "relaxed_in": "r²SCAN+rVV10", "starting_structure": "a measured one from the Crystallography Open Database"}, "values": {"sites": {"N": {"Vzz_1e21_V_per_m2": -6.96, "asymmetry": 0.24, "isotope": "14N", "quadrupole_coupling_size_MHz": 3.44, "highest_NQR_line_MHz": 2.78}, "H1": {"Vzz_1e21_V_per_m2": 2.8, "asymmetry": 0.06, "isotope": "2H", "quadrupole_coupling_size_MHz": 0.193, "highest_NQR_line_MHz": 0.148}, "H2": {"Vzz_1e21_V_per_m2": 2.79, "asymmetry": 0.06, "isotope": "2H", "quadrupole_coupling_size_MHz": 0.193, "highest_NQR_line_MHz": 0.147}, "H3": {"Vzz_1e21_V_per_m2": 2.81, "asymmetry": 0.03, "isotope": "2H", "quadrupole_coupling_size_MHz": 0.194, "highest_NQR_line_MHz": 0.147}, "H4": {"Vzz_1e21_V_per_m2": 2.68, "asymmetry": 0.03, "isotope": "2H", "quadrupole_coupling_size_MHz": 0.185, "highest_NQR_line_MHz": 0.14}, "H5": {"Vzz_1e21_V_per_m2": 2.72, "asymmetry": 0.02, "isotope": "2H", "quadrupole_coupling_size_MHz": 0.188, "highest_NQR_line_MHz": 0.142}, "H6": {"Vzz_1e21_V_per_m2": 2.77, "asymmetry": 0.05, "isotope": "2H", "quadrupole_coupling_size_MHz": 0.192, "highest_NQR_line_MHz": 0.146}, "H7": {"Vzz_1e21_V_per_m2": 2.79, "asymmetry": 0.06, "isotope": "2H", "quadrupole_coupling_size_MHz": 0.193, "highest_NQR_line_MHz": 0.148}, "Cu": {"Vzz_1e21_V_per_m2": -5.98, "asymmetry": 0.46, "Vzz_axis": "towards a neighbouring N", "isotope": "63Cu", "quadrupole_coupling_size_MHz": 31.8, "highest_NQR_line_MHz": 16.4}, "C1": {"Vzz_1e21_V_per_m2": 2.47, "asymmetry": 0.3}, "C2": {"Vzz_1e21_V_per_m2": 3.19, "asymmetry": 0.74}, "C3": {"Vzz_1e21_V_per_m2": -0.79, "asymmetry": 0.91}, "C4": {"Vzz_1e21_V_per_m2": 5.09, "asymmetry": 0.17}, "C5": {"Vzz_1e21_V_per_m2": 4.08, "asymmetry": 0.1}, "C6": {"Vzz_1e21_V_per_m2": 3.22, "asymmetry": 0.08}, "C7": {"Vzz_1e21_V_per_m2": 3.11, "asymmetry": 0.86}, "O": {"Vzz_1e21_V_per_m2": -18.2, "asymmetry": 0.28, "isotope": "17O", "quadrupole_coupling_size_MHz": 11.2, "highest_NQR_line_MHz": 3.32}, "Cl": {"Vzz_1e21_V_per_m2": -7.06, "asymmetry": 0.44, "isotope": "35Cl", "quadrupole_coupling_size_MHz": 13.9, "highest_NQR_line_MHz": 7.19}}}, "ground_state": {"method": "r²SCAN+rVV10", "program": "dft", "energy_above_hull_meV_per_atom": 236, "magnetic_order": "none"}, "notes_on_the_results": {"notes": ["By Löwdin's projections, Cu's d orbitals hold 9.83 electrons, and dxy + dx²−y² − (dxz + dyz)/2 − dz² is +0.03, with z along the axis of Vzz. These counts move charge from anions to cations, so they compare only between sites with like neighbours, and to about 0.03 electron. A positive imbalance makes Vzz more positive, but uneven p orbitals, which aren't counted, often outweigh it.", "Where the asymmetry is near 1, Vzz's sign and axis say little.", "The remaining notes are on the crystal's structure and ground state.", "Its volume ends 6% smaller than in the measured structure from which it began. The calculation leaves out thermal and zero-point expansion."]}, "run_times": {"this_property": ["r²SCAN+rVV10 single point with electric field gradients (72 atoms, 60 k-points): 34 s on 16 vCPUs (AMD EPYC).", "r²SCAN+rVV10 single point (72 atoms, 60 k-points): 51 s on 16 vCPUs (AMD EPYC).", "Together these used 23 vCPU-minutes."]}}